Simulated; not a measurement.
{"formula": "Ta2CrMn", "space_group": "Fm-3m", "property": "orbital make-up of the electronic states", "method": {"name": "r²SCAN, with Löwdin's projections of the states", "program": "our DFT code", "known_error": "In our tests on 61 crystals, our DFT code and VASP agreed within 0.05 eV on a centre and 1 point on a share nine times in ten, but another choice of orbitals often changes a share by 10 to 60% of itself, and typically moves a centre by 0.1 eV, or by 0.3 for an early metal's d and 0.7 for a metal's p."}, "notes": ["Our DFT code projects the states on free atoms' orbitals, made orthogonal by Löwdin's method, and our own script averages over energy, so counts and shares are approximate.", "A shell's centre is the mean energy of the middle 80% of its filled states, over all its element's atoms, and its marks are the means around their 10% and 90% points. Its count includes its share of the bonds, so a formally empty shell has one too.", "Energies are from the Fermi level, and states are counted down to −12 eV, or −17 for Ta 5d and Cr 3d. A shell may have gaps between its marks, so its centre is a mean and needn't be a level. Weight in a distant band can pull a mark far out, and the centre too.", "Densities of states are of both spins, and are converged to about 5%, except beside narrow peaks and in dips. Those at the Fermi level are averaged over about 0.1 eV, so beside a steep edge they take in its tail.", "The rest of the states lies in shells that aren't named, such as most elements' outer s, or in no orbital, as between the atoms. Most metals' empty p shells aren't projected on, so their neighbours' counts and shares take in part of that weight.", "These states are calculated without spin–orbit coupling, which would split Ta 5d.", "The remaining notes are on the crystal's structure and ground state.", "r²SCAN puts the magnetic metals Cr, Fe and Co too low in energy beside many of their compounds, so one that has been made can seem unstable, most of all where that element is among its competing phases.", "r²SCAN can give a metal moments that are too large, or that the real one lacks, and can choose the wrong order."], "structure": {"cell": {"a": 6.134}, "sites": [["Ta", "8c", 0.25, 0.25, 0.25], ["Cr", "4a", 0, 0, 0], ["Mn", "4b", 0.5, 0.5, 0.5]], "relaxed_in": "r²SCAN", "starting_structure": "a calculated one from the Alexandria database"}, "values": {"filled_shells": {"Ta 5d": {"electrons_per_atom": 4.0, "centre_eV": -2.37, "lower_mark_eV": -4.2, "upper_mark_eV": -0.8}, "Cr 3d": {"electrons_per_atom": 5.3, "centre_eV": -1.51, "lower_mark_eV": -3.6, "upper_mark_eV": -0.4}, "Mn 3d": {"electrons_per_atom": 5.9, "centre_eV": -1.71, "lower_mark_eV": -3.4, "upper_mark_eV": -0.5}}, "states_at_the_fermi_level_per_eV_per_atom": 0.58, "mean_states_per_eV_per_atom_in_ranges_from_the_fermi_level": {"−1.5 to 0 eV": 1.45, "−0.3 to 0 eV": 0.77, "0 to 0.3 eV": 0.41, "0 to 1.5 eV": 0.53}, "shares_at_the_fermi_level_percent": {"Cr 3d": 39, "Ta 5d": 23, "Mn 3d": 23, "the rest": 15}, "states_at_the_fermi_level_per_eV_per_atom_of_its_element": {"Ta 5d": 0.27, "Cr 3d": 0.91, "Mn 3d": 0.53}}, "ground_state": {"method": "r²SCAN", "program": "our DFT code", "energy_above_hull_meV_per_atom": 49, "magnetic_order": "ferromagnetic"}, "notes_on_the_results": {"notes": ["Within 1.5 eV of the Fermi level the density of states, per eV and atom and averaged over about 0.1 eV, is highest (2.02) at −1.00 eV. It stays above half of that from −2.43 to −0.28 eV, which reaches beyond those 1.5 eV. Within 1.5 eV of the Fermi level it is lowest (0.25) at +0.85 eV."]}, "run_times": {"this_property": ["Our DFT code, r²SCAN single point with density of states (4 atoms, 10×10×10 k-mesh, 19×19×19 k-mesh for the density of states, spin-polarised): 93 s on 4 vCPUs (Intel Xeon)."]}}